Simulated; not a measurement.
{"formula": "Rb2HPO4·2H2O", "space_group": "P2_1/c", "property": "electronic permittivity and Born charges", "method": {"name": "HSE06 perturbation theory, with the ions held, on the structure from r²SCAN", "program": "dft", "known_error": "In our tests of HSE06 on 19 crystals without moments, the electronic permittivity was typically 2% from the measured one, and at worst 35% too low, but no tested crystal was molecular or hydrogen-bonded."}, "notes": ["The indices and the reflectance, at normal incidence, hold well below the gap and above the vibrations, and the polarisability is by Clausius and Mossotti's relation. A single permittivity is a mean over directions, and the single index and the reflectance follow from the mean electronic permittivity. The principal indices are listed lowest first, and the birefringence is their spread.", "Tensors have x along a and y in the plane of a and b, and a Born tensor is that of the atom at its site's listed position, with a row for each direction of the field. An element's sites are numbered in the structure's order.", "The structure's stability wasn't tested in HSE06.", "The remaining notes are on the crystal's structure and ground state.", "The gap in r²SCAN is typically 20 to 30% too narrow, by our tests."], "values": {"electronic_permittivity": 2.23, "refractive_index": 1.49, "principal_refractive_indices": [1.484, 1.496, 1.498], "birefringence": 0.014, "reflectance_below_the_gap": 0.039, "electronic_polarisability_Å3_per_formula_unit": 12.0, "electronic_permittivity_tensor": [[2.21, 0, 0.01], [0, 2.24, 0], [0.01, 0, 2.23]], "born_charges_e": [{"site": "Rb1", "mean": 1.25, "tensor": [[1.21, 0.02, 0], [0.02, 1.29, -0.02], [0.02, -0.01, 1.25]]}, {"site": "Rb2", "mean": 1.25, "tensor": [[1.23, 0.01, 0.09], [0.01, 1.25, -0.02], [0.1, -0.01, 1.26]]}, {"site": "H1", "mean": 0.61, "tensor": [[0.27, 0.04, -0.04], [0.12, 0.96, 0.47], [0.02, 0.44, 0.62]]}, {"site": "H2", "mean": 0.59, "tensor": [[0.66, -0.08, 0.48], [-0.12, 0.28, -0.1], [0.39, -0.03, 0.83]]}, {"site": "H3", "mean": 0.83, "tensor": [[1.12, -0.43, -0.48], [-0.7, 0.69, 0.35], [-0.82, 0.41, 0.69]]}, {"site": "H4", "mean": 0.61, "tensor": [[0.28, 0.01, -0.04], [-0.08, 1.04, -0.38], [0, -0.38, 0.49]]}, {"site": "H5", "mean": 0.6, "tensor": [[0.68, 0.12, 0.49], [0.16, 0.28, 0.12], [0.4, 0.06, 0.83]]}, {"site": "P", "mean": 3.18, "tensor": [[3.12, 0.02, -0.35], [-0.05, 3.3, -0.03], [0.01, -0.1, 3.14]]}, {"site": "O1", "mean": -1.66, "tensor": [[-1.84, -0.46, -0.1], [-0.48, -1.75, 0.19], [-0.18, 0.23, -1.38]]}, {"site": "O2", "mean": -1.68, "tensor": [[-1.42, -0.14, 0.2], [-0.21, -1.75, 0.65], [0.23, 0.72, -1.86]]}, {"site": "O3", "mean": -1.2, "tensor": [[-1.03, -0.12, -0.21], [-0.17, -1.24, -0.29], [-0.21, -0.21, -1.33]]}, {"site": "O4", "mean": -1.19, "tensor": [[-1.05, 0.09, -0.21], [0.15, -1.26, 0.26], [-0.2, 0.19, -1.26]]}, {"site": "O5", "mean": -1.56, "tensor": [[-1.31, 0.21, 0.28], [0.35, -1.42, -0.67], [0.37, -0.7, -1.94]]}, {"site": "O6", "mean": -1.65, "tensor": [[-1.93, 0.41, -0.13], [0.48, -1.67, -0.09], [-0.12, -0.16, -1.35]]}]}, "structure": {"cell": {"a": 7.411, "b": 13.623, "c": 7.778, "beta": 118.32}, "sites": [["Rb", "4e", 0.24, 0.0811, 0.2589], ["Rb", "4e", 0.247, 0.7346, 0.757], ["H", "4e", 0.1849, 0.5255, 0.3874], ["H", "4e", 0.1556, 0.5843, 0.9589], ["H", "4e", 0.2604, 0.2348, 0.9908], ["H", "4e", 0.3302, 0.5267, 0.1303], ["H", "4e", 0.3625, 0.582, 0.5646], ["P", "4e", 0.2358, 0.1456, 0.7394], ["O", "4e", 0.0774, 0.0792, 0.754], ["O", "4e", 0.1307, 0.2211, 0.5756], ["O", "4e", 0.2156, 0.5847, 0.4696], ["O", "4e", 0.301, 0.5892, 0.058], ["O", "4e", 0.3539, 0.2049, 0.9415], ["O", "4e", 0.405, 0.0898, 0.722]], "relaxed_in": "r²SCAN", "starting_structure": "a measured one from the Crystallography Open Database"}, "ground_state": {"method": "r²SCAN", "program": "dft", "energy_above_hull_meV_per_atom": 0, "magnetic_order": "none"}, "run_times": {"this_property": ["HSE06 single point (56 atoms, 4 k-points): 36 s on 16 vCPUs (Intel Xeon).", "HSE06 DFPT permittivity and Born charges with their ground state (56 atoms, 4 k-points, further k-points of its own for the field's response): 2.2 min on 16 vCPUs (Intel Xeon).", "Together these used 45 vCPU-minutes."]}}